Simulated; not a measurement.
{"formula": "Ca2TaIr4Ga3", "space_group": "P-4m2", "property": "Mössbauer parameters", "of": {"nucleus": "193Ir"}, "method": {"name": "r²SCAN", "program": "dft", "known_error": "These runs use's own PAW data, which differ from the ground state's."}, "notes": ["Spin–orbit coupling is left out, which can move the gradients at and beside Ta and Ir. In our tests it moved some heavy elements' by next to nothing, and Bi's in Bi₂Se₃ by over half."], "values": {"sites": {"Ir1": {"isomer_shift_mm_per_s": -0.12, "quadrupole_splitting_mm_per_s": 4.12, "Vzz_1e21_V_per_m2": 26.7, "asymmetry": 0, "Vzz_axis": "along c"}, "Ir2": {"isomer_shift_mm_per_s": 0.01, "quadrupole_splitting_mm_per_s": 3.93, "Vzz_1e21_V_per_m2": 25.5, "asymmetry": 0, "Vzz_axis": "along c"}, "Ir3": {"isomer_shift_mm_per_s": 1.85, "quadrupole_splitting_mm_per_s": -4.88, "Vzz_1e21_V_per_m2": -30.3, "asymmetry": 0.52, "Vzz_axis": "along c (towards a neighbouring Ga)"}}, "mean_isomer_shift_mm_per_s": 0.9}, "structure": {"cell": {"a": 4.159, "c": 10.765}, "sites": [["Ca", "2g", 0, 0.5, 0.2728], ["Ta", "1a", 0, 0, 0], ["Ir", "1c", 0.5, 0.5, 0.5], ["Ir", "1d", 0, 0, 0.5], ["Ir", "2g", 0, 0.5, 0.8625], ["Ga", "1b", 0.5, 0.5, 0], ["Ga", "2g", 0, 0.5, 0.6261]], "relaxed_in": "r²SCAN", "starting_structure": "a calculated one from the Alexandria database"}, "ground_state": {"method": "r²SCAN", "program": "dft", "energy_above_hull_meV_per_atom": 63, "magnetic_order": "none"}, "notes_on_the_results": {"notes": ["The parameters are for atoms at rest. Velocities are for the γ ray of 73 keV. The splitting has the sign of eQVzz, for the ground level's tabulated quadrupole moment Q of +751 mb (Stone, IAEA, INDC(NDS)-0833, 2021). A site's number counts its element's sites in the structure's order.", "By Löwdin's projections in the DFT code, Ir1's d orbitals hold 8.16 electrons, and dxy + dx²−y² − (dxz + dyz)/2 − dz² is −0.17, with z along the axis of Vzz; Ir2's d orbitals hold 8.15 electrons, and dxy + dx²−y² − (dxz + dyz)/2 − dz² is −0.18, with z along the axis of Vzz; Ir3's d orbitals hold 8.08 electrons, and dxy + dx²−y² − (dxz + dyz)/2 − dz² is +0.11, with z along the axis of Vzz. These counts move charge from anions to cations, so they compare only between sites with like neighbours, and to about 0.03 electron. A positive imbalance makes Vzz more positive, but uneven p orbitals, which aren't counted, often outweigh it.", "The isomer shift is against Ir metal, from the density at the nucleus by a straight line that is fitted to the measured shifts of 7 sites. So few sites make the known error itself unsure, and five of them are complex ions, which we calculated in salts of our own choice."]}, "run_times": {"this_property": ["r²SCAN single point with electric field gradients (10 atoms, 2,250 k-points): 5.9 min on 4 vCPUs (Intel Xeon).", "r²SCAN single point with electric field gradients on a coarser k-mesh as a check (10 atoms, 968 k-points): 42 s on 4 vCPUs (Intel Xeon).", "r²SCAN single point (10 atoms, 486 k-points): 47 s on 4 vCPUs (AMD EPYC).", "Together these used 29 vCPU-minutes."]}}